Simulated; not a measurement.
{"formula": "BaDyFe2O5", "space_group": "Pmma", "property": "Bader charges", "method": {"name": "r²SCAN+U (U = 2.5 eV on Fe), with Bader's analysis of the density", "program": "our DFT code", "known_error": "In our tests on ten compounds of lanthanides with 4f in the core, our DFT code's charge on the lanthanide was 0.03 to 0.08 e higher than VASP's, and no other element's differed by more."}, "notes": ["Sites are numbered by element in the order of the structure's list, and are given only where an element's atoms differ by 0.05 e or more.", "A Bader charge is not an oxidation state: in a salt it's usually smaller, and in an alloy it also counts how the atoms share the space.", "Our own script averages the atoms' charges, and gives any maximum of the density on a bond between two like atoms of a non-metal or metalloid to those atoms.", "The remaining notes are on the crystal's structure and ground state.", "Dy is calculated as trivalent, with its 4f electrons held in the core, so their moment and levels are left out. Its PAW file is pslibrary's, regenerated with an added f projector that was set by agreement with VASP.", "In our tests on oxides, the gap in r²SCAN with a U missed measured ones by 0.5 eV on average, and was about as often too wide as too narrow.", "r²SCAN+U can choose the wrong magnetic order, or give one to a crystal that really has none."], "caution": "The crystal's structure or ground state is in some doubt; see the notes after the results.", "structure": {"cell": {"a": 8.059, "b": 3.843, "c": 7.56}, "sites": [["Ba", "2a", 0, 0, 0], ["Dy", "2c", 0, 0, 0.5], ["Fe", "2f", 0.25, 0.5, 0.2554], ["Fe", "2f", 0.25, 0.5, 0.7306], ["O", "2e", 0.25, 0, 0.315], ["O", "2e", 0.25, 0, 0.6771], ["O", "2f", 0.25, 0.5, 0.0051], ["O", "4j", 0.0126, 0.5, 0.313]], "relaxed_in": "r²SCAN+U (U = 2.5 eV on Fe)", "starting_structure": "a measured one from the Crystallography Open Database"}, "values": {"mean_charges_e": {"Ba": 1.56, "Dy": 2.21, "Fe": 1.58, "O": -1.38}, "charges_of_unlike_sites_e": {"Fe1": 1.77, "Fe2": 1.38}, "mean_basin_volumes_Å3": {"Ba": 22.1, "Dy": 13.0, "Fe": 9.2, "O": 12.7}}, "ground_state": {"method": "r²SCAN+U", "program": "our DFT code", "energy_above_hull_meV_per_atom": 16, "magnetic_order_without_4f_moments": "antiferromagnetic"}, "notes_on_the_results": {"notes": ["The remaining notes are on the crystal's structure and ground state.", "The lowest calculated mixture of competing phases rests on the fitted energy of Fe, with which that metal's compounds are usually off by 0.1 eV for each of its atoms, and seldom by over 0.3. Alloys and other metal-rich compounds of Fe are left out in r²SCAN+U, and one of them might lower the mixture."]}, "run_times": {"this_property": ["Our DFT code, r²SCAN+U single point with Bader charges (36 atoms, 96 k-points, spin-polarised): 49 s on 16 vCPUs (AMD EPYC)."]}}